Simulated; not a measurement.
{"material": "amorphous Hf₈₀Si₁₂Y₈ oxynitride with 34% N", "family": "amorphous high-κ oxides", "design": {"base": "Hf", "second": "Si", "second_percent": 12, "third": "Y", "third_percent": 8, "fourth": null, "fourth_percent": 0, "nitrogen": 34}, "nominal_atomic_percent": {"Hf": 29.9, "N": 21.29, "O": 41.33, "Si": 4.49, "Y": 2.99}, "method": "One cell of this glass, which learned potentials quenched from the melt and DFT then relaxed. One cell's values scatter about the glass's. Springs kept the hot anions from pairing. So fast a quench leaves more disorder than a real glass has, and the composition may really crystallise or unmix. VASP then calculated the cells in r²SCAN+rVV10 at one k-point, without spin. A cell counts as relaxed if no force is over 0.15 eV/Å. A learned potential proposes how the ions follow a strain or a field, and directions in which it slides are pinned. That can leave one cell's modulus a fifth too high. The moduli are Voigt's averages, an upper bound. Neighbours are counted within 1.32 times the cation's usual distance to its three nearest anions, and their means are over the cations. The mean bond length averages each kind of bond's median. The formation energy is from the elements' crystals and molecules, whose runs had their own cutoff and k-meshes, with no correction. The electrons' responses are plain r²SCAN's. The spectrum is of independent electrons on a finer mesh, with the empty bands raised by HSE06's shift. Tauc's line is fitted where α is 30,000 to 200,000 per cm, and no gap is given where it ends well below the cells' lowest transitions. The index is at 633 nm, from ε∞ in a finite field, with that spectrum's dispersion.", "check_against_measurements": {"summary": "Against measurements on dense films and bulk glasses of oxides and oxynitrides, this method's mean error, and its root-mean-square error in a change, were: density 1% low and 5% (45 cases); Young's modulus 18% low and 21% (29 cases); index 1% high and 3% (34 cases); dielectric constant κ 3% low and 37% (76 cases); Tauc gap 13% low and 23% (31 cases, and 1 with no value). Over amorphous materials of all sorts, they were 1% high and 2% for 50 bond lengths, and 1% high and 13% for 53 coordination numbers. No formation energy or thermal conductivity was compared.", "properties": {"density": {"bar": "met", "least_change_taken_as_resolved": "12%"}, "Young's modulus": {"bar": "missed, with an error in a change of 21% (23% among films), against a bar of 11% and 64% for predicting no change", "least_change_taken_as_resolved": "26%"}, "refractive index": {"bar": "missed, with an error in a change of 4.1% among films, against a bar of 3.5% and 19% for predicting no change", "least_change_taken_as_resolved": "7%"}, "dielectric constant κ": {"bar": "missed, with an error in a change of 37% (45% among films), against a bar of 15% and 90% for predicting no change", "least_change_taken_as_resolved": "57%"}, "Tauc gap": {"bar": "missed, with an error in a change of 23%, against a bar of 9% and 39% for predicting no change", "least_change_taken_as_resolved": "26%"}, "mean bond length": {"bar": "missed, with an error in a change of 2.7% among films, against a bar of 2% and 22% for predicting no change", "least_change_taken_as_resolved": "4%"}, "mean coordination number": {"bar": "missed, with an error in a change of 13% (15% among films), against a bar of 10% and 69% for predicting no change", "least_change_taken_as_resolved": "17%"}}}, "atoms_in_the_cell": {"Hf": 30, "N": 21, "O": 41, "Si": 4, "Y": 3}, "density_g_per_cm3": 8.978, "youngs_modulus_gpa": 154.567, "mean_coordination": 5.919, "mean_bond_length_angstrom": 2.12, "formation_energy_ev_per_atom": -2.947, "bulk_modulus_gpa": 139.985, "shear_modulus_gpa": 58.727, "failures": [], "structure_from_the_learned_potential": {"cubic_cell_side_angstrom": 10.761, "positions_angstrom": {"Hf": [[1.01, 7.105, 8.781], [0.734, 3.753, 9.18], [5.837, 7.639, 9.199], [6.064, 0.662, 8.971], [3.467, 4.99, 8.3], [9.477, 8.382, 3.642], [9.056, 6.894, 0.679], [9.588, 4.317, 6.163], [6.068, 6.176, 6.541], [3.036, 4.796, 0.834], [5.159, 1.269, 4.882], [8.534, 5.865, 8.69], [1.244, 6.808, 5.518], [0.419, 10.67, 1.24], [3.073, 1.274, 7.069], [9.479, 1.41, 7.633], [0.054, 9.676, 6.275], [6.238, 4.447, 2.954], [10.167, 4.94, 3.111], [0.845, 2.01, 4.859], [6.548, 3.197, 6.952], [5.737, 8.167, 1.49], [3.916, 8.661, 6.899], [2.915, 9.442, 9.978], [7.034, 9.249, 6.345], [8.174, 10.322, 1.371], [8.682, 3.044, 0.311], [3.287, 3.981, 4.081], [4.408, 7.087, 4.061], [3.165, 1.911, 10.282]], "N": [[4.528, 6.808, 7.867], [4.338, 4.106, 10.114], [6.31, 2.89, 4.523], [1.886, 5.4, 9.726], [7.484, 7.635, 7.812], [9.84, 7.276, 9.546], [5.665, 7.963, 5.506], [7.756, 4.981, 6.835], [4.265, 4.009, 2.344], [3.032, 2.304, 5.276], [10.302, 5.845, 4.929], [2.43, 2.776, 8.458], [1.009, 1.165, 2.846], [6.718, 2.72, 9.086], [1.761, 3.127, 0.561], [2.332, 8.791, 8.178], [1.397, 3.78, 3.334], [10.61, 6.883, 2.12], [4.57, 8.433, 10.629], [9.027, 4.979, 10.593], [1.926, 0.335, 0.008]], "O": [[2.909, 8.175, 5.199], [1.566, 0.28, 5.979], [8.218, 5.077, 2.769], [8.87, 8.888, 5.491], [9.927, 0.669, 5.584], [10.339, 10.411, 8.122], [7.161, 1.487, 2.081], [5.567, 9.461, 7.991], [4.253, 8.702, 2.89], [4.94, 4.387, 7.005], [2.552, 6.541, 1.798], [4.494, 0.884, 2.971], [10.162, 3.27, 1.747], [9.83, 3.174, 4.406], [5.224, 1.586, 7.022], [6.738, 3.802, 0.789], [5.493, 5.413, 4.675], [3.923, 0.441, 8.921], [5.042, 1.258, 0.327], [0.156, 7.782, 6.994], [0.577, 8.691, 4.537], [8.336, 2.476, 6.387], [0.167, 2.767, 6.833], [1.499, 8.037, 10.672], [7.263, 7.726, 10.736], [4.018, 10.459, 5.813], [1.463, 9.078, 2.157], [9.333, 10.301, 3.087], [9.791, 2.495, 9.348], [7.959, 8.175, 2.321], [10.308, 5.029, 7.98], [9.698, 9.236, 0.545], [6.173, 10.094, 1.828], [6.771, 0.057, 4.987], [7.737, 0.132, 7.703], [9.494, 1.025, 0.783], [6.501, 5.495, 9.4], [5.57, 6.42, 2.393], [7.33, 10.529, 10.238], [2.833, 5.838, 4.565], [1.964, 5.89, 7.149]], "Si": [[0.978, 2.731, 2.046], [1.336, 7.558, 1.506], [5.628, 0.875, 1.795], [6.04, 4.022, 10.061]], "Y": [[8.293, 1.5, 4.225], [8.807, 9.197, 9.159], [2.703, 9.992, 3.821]]}}, "structure_relaxed_by_dft": {"cubic_cell_side_angstrom": 10.732, "positions_angstrom": {"Hf": [[0.954, 7.048, 8.761], [0.711, 3.718, 9.138], [5.817, 7.617, 9.179], [6.041, 0.639, 8.969], [3.452, 4.97, 8.268], [9.452, 8.351, 3.674], [8.995, 6.83, 0.734], [9.564, 4.322, 6.156], [6.019, 6.139, 6.496], [2.992, 4.771, 0.837], [5.165, 1.28, 4.858], [8.498, 5.835, 8.682], [1.221, 6.795, 5.497], [0.419, 10.627, 1.249], [3.092, 1.269, 7.061], [9.469, 1.392, 7.609], [0.115, 9.648, 6.304], [6.23, 4.452, 2.905], [10.177, 4.927, 3.101], [0.88, 2.03, 4.865], [6.546, 3.178, 6.949], [5.714, 8.183, 1.502], [3.892, 8.645, 6.857], [2.879, 9.415, 9.918], [7.007, 9.233, 6.328], [8.169, 10.283, 1.387], [8.636, 2.995, 0.32], [3.349, 4.006, 4.094], [4.339, 7.08, 4.013], [3.158, 1.909, 10.26]], "N": [[4.505, 6.784, 7.831], [4.306, 4.089, 10.1], [6.345, 2.895, 4.513], [1.873, 5.37, 9.698], [7.462, 7.619, 7.802], [9.788, 7.229, 9.566], [5.644, 7.923, 5.457], [7.719, 4.966, 6.812], [4.267, 3.974, 2.32], [3.069, 2.315, 5.268], [10.227, 5.862, 4.914], [2.438, 2.755, 8.442], [1.022, 1.145, 2.863], [6.722, 2.706, 9.085], [1.704, 3.105, 0.545], [2.271, 8.805, 8.087], [1.418, 3.779, 3.315], [10.606, 6.851, 2.116], [4.56, 8.451, 10.587], [9.022, 4.915, 10.555], [1.943, 0.317, 0.025]], "O": [[2.886, 8.165, 5.168], [1.604, 0.298, 5.943], [8.224, 5.137, 2.687], [8.853, 8.882, 5.511], [9.946, 0.675, 5.604], [10.329, 10.375, 8.129], [7.18, 1.527, 2.038], [5.543, 9.435, 7.951], [4.225, 8.714, 2.861], [4.917, 4.345, 6.983], [2.59, 6.554, 1.768], [4.492, 0.927, 2.945], [10.099, 3.216, 1.79], [9.84, 3.182, 4.421], [5.234, 1.564, 7.007], [6.701, 3.818, 0.805], [5.299, 5.335, 4.643], [3.9, 0.435, 8.904], [5.059, 1.265, 0.295], [0.119, 7.738, 6.988], [0.573, 8.683, 4.539], [8.334, 2.48, 6.38], [0.197, 2.789, 6.858], [1.487, 8.007, 10.618], [7.215, 7.663, 10.731], [4.044, 10.427, 5.766], [1.463, 9.051, 2.154], [9.333, 10.28, 3.099], [9.753, 2.467, 9.325], [7.93, 8.183, 2.338], [10.28, 5.05, 7.957], [9.677, 9.178, 0.569], [6.167, 10.106, 1.837], [6.781, 0.069, 4.96], [7.724, 0.134, 7.694], [9.482, 1.002, 0.763], [6.464, 5.47, 9.369], [5.595, 6.424, 2.409], [7.302, 10.451, 10.221], [2.722, 5.857, 4.456], [1.958, 5.841, 7.108]], "Si": [[0.965, 2.706, 2.054], [1.339, 7.542, 1.491], [5.635, 0.918, 1.777], [6.004, 4.001, 10.044]], "Y": [[8.323, 1.497, 4.218], [8.793, 9.154, 9.142], [2.688, 10.006, 3.803]]}}, "run_times": ["melt and quench on the learned potential PET-MAD-S 1.6 (with VASP's single points, to correct its pressure), 6 runs (99 atoms): 4,482 to 7,020 s each on 4 vCPUs (AMD EPYC, Intel Xeon).", "r²SCAN+rVV10 relaxation in VASP, 6 runs (99 atoms): 401 to 984 s each on 16 vCPUs (AMD EPYC, Intel Xeon).", "r²SCAN response to a field in VASP, 4 runs (99 atoms): 1,060 to 2,774 s each on 16 vCPUs (AMD EPYC, Intel Xeon).", "r²SCAN+rVV10 force constants in VASP, 4 runs (99 atoms): 533 to 1,058 s each on 16 vCPUs (AMD EPYC, Intel Xeon).", "r²SCAN+rVV10 elastic constants in VASP, 6 runs (99 atoms): 1,027 to 1,547 s each on 16 vCPUs (AMD EPYC, Intel Xeon).", "HSE06 levels in VASP, 4 runs (99 atoms): 301 to 418 s each on 16 vCPUs (AMD EPYC).", "r²SCAN optical spectrum in VASP, 4 runs (99 atoms): 500 to 903 s each on 16 vCPUs (AMD EPYC, Intel Xeon)."]}